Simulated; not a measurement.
{"material": "amorphous Ge₅Te₇₆Se₁₉", "nominal_atomic_percent": {"Ge": 5.0, "Se": 19.0, "Te": 76.0}, "how_its_cells_were_made": "A learned potential (a NEP) cooled 6 melts of about 100 atoms (starting temperature 1200 K) at 0.7 K/ps, under 0.3 GPa, and another, PET-MAD, annealed them. VASP, in r²SCAN+rVV10 without spin, then relaxed each glass's atoms and volume at 0 K. The melts were cooled under a load, which was chosen to bring six trial glasses near their measured densities. So fast a quench leaves more disorder than a real glass has, and the composition may really crystallise or unmix.", "cells": 6, "density": {"method": "The volume that VASP's r²SCAN+rVV10 gave after the learned potential's quench.", "known_error": "It was about 4% under the measured density in 32 chalcogenide glasses and films.", "g_per_cm3": 5.44}, "thermal_conductivity": {"method": "Calculated by the harmonic theory of Allen and Feldman, in r²SCAN+rVV10 without spin, by our plane-wave PAW DFT code. That relaxed each cell's atoms again at its volume, to 0.003 eV/Å, and found its force constants by perturbation theory, at 300 eV and Γ. They were interpolated to 4×4×4 wavevectors, with the long-ranged forces of the Born charges. Those forces are left out in cells 1, 2, 3, 4 and 5, and the levels there are smeared by 0.05 eV. A mode's diffusivity sums its couplings to the others by the heat flux, and we gave that sum's delta function a Gaussian's standard deviation of 0.26 to 0.28 meV, which is four spacings of the lower half of the modes. The modes have Bose–Einstein statistics, and the structure is frozen at every temperature. Anharmonicity, the long free paths of sound waves, any electrons' heat and a film's interfaces are left out.", "known_error": "It usually reads low, and it failed its check on changes. For about 35 chalcogenide glasses and films at room temperature, it gave a median of about 0.75 of the measured value, and 0.6 to 1.15 for eight in ten. Most bulk selenides read about 0.7, as did Ge₂Sb₂Te₅, the best-measured film, while one laboratory's films and two Te-rich glasses mostly read high. It followed the changes among bulk Ge–Ga–Se glasses, but among like tellurides it did worse than assuming none. Other temperatures are unchecked, and many such glasses soften or crystallise below 600 K.", "numerical_tests": "In tests on about ten chalcogenide cells, another k-point moved the value at 300 K by up to 4%, and the recommended 500 eV by about 1% at most. Leaving out the Born charges' forces lowered it by 2 to 6%. VASP's force constants, with our own sum, gave 7% more in one cell. Twice the atoms moved GeSe₂'s by −1 ± 3%.", "cautions": ["Some of these results are doubtful; see the notes after them."], "at_300_k_w_per_m_k": 0.138, "its_standard_error_over_the_cells": 0.002, "by_cell_at_300_k_w_per_m_k": {"1": 0.132, "2": 0.136, "3": 0.14, "4": 0.146, "5": 0.142, "6": 0.131}, "thermal_diffusivity_at_300_k_mm2_per_s": 0.12, "by_temperature_w_per_m_k": {"100 K": 0.131, "150 K": 0.135, "200 K": 0.136, "250 K": 0.137, "300 K": 0.138, "400 K": 0.138, "500 K": 0.138, "600 K": 0.138}, "notes_on_the_results": {"cautions": ["In cells 1, 2 and 5, some interpolated modes away from Γ are imaginary, and are left out.", "Cell 1: Its response to a field was very uneven, or off by over 10% by the program's estimate, so it was run again without the field."]}}, "minimum_thermal_conductivity": {"method": "Cahill and Pohl's formula, for comparison, with the speeds of sound from Voigt's averages of VASP's r²SCAN+rVV10 elastic constants. For those a learned potential proposed how the ions follow a strain.", "known_error": "It reads high. For about 35 chalcogenides, the value at 300 K was a median 1.3 times the measured one, and 1.1 to 2.1 for eight in ten. Such cells' Young's moduli average about 14% under the measured ones, so the speeds are probably a little low.", "longitudinal_and_transverse_speeds_km_per_s": [2.14, 1.15], "at_300_k_w_per_m_k": 0.23, "at_high_temperature_w_per_m_k": 0.23}, "thermodynamics": {"method": "Our harmonic sums over the same r²SCAN+rVV10 modes of our DFT code, at constant volume.", "known_error": "They weren't checked against measurements. They leave out anharmonicity, expansion, the glass transition and the configurational entropy.", "heat_capacity_j_per_g_k": {"100 K": 0.178, "150 K": 0.196, "200 K": 0.204, "250 K": 0.208, "300 K": 0.21, "400 K": 0.213, "500 K": 0.214, "600 K": 0.214}, "vibrational_entropy_at_300_k_j_per_k_and_mole_of_atoms": 50.0, "zero_point_energy_mev_per_atom": 18.1}, "vibrations": {"method": "Our sums over the same harmonic r²SCAN+rVV10 modes and Allen–Feldman diffusivities of our DFT code, with the cells pooled. A participation ratio is 1 where all atoms share a mode's energy equally.", "known_error": "They weren't checked against measurements. In four cells of various glasses, VASP's wavenumbers agreed within about 5 cm⁻¹ (root mean square). So small a cell describes the lowest band poorly, and overstates a localised mode's participation ratio.", "columns": ["per cent of the modes", "their mean diffusivity in mm²/s", "per cent of the conductivity at 300 K", "their mean participation ratio at Γ", "per cent of the infrared intensity at Γ, by the Born charges of cell 6"], "by_wavenumber_per_cm": {"0 to 20": [4.6, 0.403, 15.9, 0.41, 1.3], "20 to 40": [13.4, 0.254, 29.1, 0.5, 6.2], "40 to 60": [15.9, 0.178, 24.1, 0.47, 10.4], "60 to 80": [15.4, 0.125, 16.3, 0.43, 13.1], "80 to 100": [11.7, 0.079, 7.8, 0.31, 16.5], "100 to 120": [6.9, 0.042, 2.4, 0.18, 7.2], "120 to 140": [6.8, 0.032, 1.8, 0.15, 12.7], "140 to 160": [7.9, 0.025, 1.6, 0.14, 5.7], "160 to 180": [6.7, 0.015, 0.8, 0.11, 4.9], "180 to 200": [3.4, 0.005, 0.1, 0.05, 4.4], "200 to 220": [2.0, 0.003, 0.1, 0.03, 1.2], "220 to 240": [1.6, 0.002, 0.0, 0.03, 5.6], "240 to 260": [1.5, 0.003, 0.0, 0.04, 5.2], "260 to 280": [1.0, 0.001, 0.0, 0.04, 4.2], "280 to 300": [0.9, 0.001, 0.0, 0.04, 1.4], "300 to 320": [0.2, 0.005, 0.0, 0.05, 0.3]}}, "run_times": ["r²SCAN+rVV10 relaxation, perturbation theory with a field and Allen–Feldman sums in our DFT code, 2 runs (100 atoms): 3,276 to 3,681 s each on 16 vCPUs (AMD EPYC).", "r²SCAN+rVV10 relaxation, perturbation theory and Allen–Feldman sums in our DFT code, 5 runs (100 atoms): 3,209 to 4,039 s each on 16 vCPUs (AMD EPYC)."]}